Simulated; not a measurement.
{"formula": "CaAlH5", "space_group": "P2_1/c", "property": "phonon spectrum", "method": {"name": "harmonic phonons by finite displacements in r²SCAN", "program": "The DFT code for the forces and phonopy 4.13 for the interpolation, with our own scripts for the force constants and sums", "known_error": "In our tests of r²SCAN on insulators without moments, the highest optical frequency at Γ, without any longitudinal shift, was typically 1.3% from the measured one (91 crystals) and the entropy at 298 K 1.2% (62), with nine in ten within about 6 and 4%, but one soft polar mode was 30% too low."}, "notes": ["The force constants are from frozen waves at 8 distinct wavevectors, on a superlattice that is at least 13 Å across.", "The LO–TO splitting is from Born charges and ε∞ found by perturbation theory with r²SCAN.", "The sums over the modes are given whether or not the crystal survives to each temperature, and leave out anharmonicity and thermal expansion.", "An instability between the calculated wavevectors could be missed, as could a weak one to a uniform strain.", "The Debye temperature is that of a Debye spectrum with the same mean frequency, and can lie far from the usual one, which rests on the sound waves.", "The dispersion's lines are in the reciprocal axes of the conventional cell, and run from Γ up to the wave that doubles the primitive cell. A point with * is interpolated, which is least sure for the lowest branches, and can make a real mode imaginary. At ζ = 0 the longitudinal modes have their shift for that direction. Only the lowest and the highest modes are listed, and … stands for the rest.", "Wavevectors q are in the reciprocal axes of the conventional cell.", "The remaining notes are on the crystal's structure and ground state.", "The gap in r²SCAN is typically 20 to 30% too narrow, by our tests."], "structure": {"cell": {"a": 8.309, "b": 6.901, "c": 12.346, "beta": 128.4}, "sites": [["Ca", "4e", 0.1595, 0.2296, 0.3497], ["Ca", "4e", 0.2815, 0.7693, 0.0433], ["Al", "4e", 0.2863, 0.2196, 0.6579], ["Al", "4e", 0.3059, 0.6921, 0.3106], ["H", "4e", 0.0612, 0.2137, 0.6308], ["H", "4e", 0.111, 0.7115, 0.1395], ["H", "4e", 0.1503, 0.5639, 0.3359], ["H", "4e", 0.1957, 0.6135, 0.8373], ["H", "4e", 0.2356, 0.057, 0.5381], ["H", "4e", 0.2281, 0.0979, 0.0461], ["H", "4e", 0.3842, 0.0296, 0.7875], ["H", "4e", 0.389, 0.1444, 0.3027], ["H", "4e", 0.4531, 0.6965, 0.7759], ["H", "4e", 0.4961, 0.6951, 0.4826]], "relaxed_in": "r²SCAN", "starting_structure": "a measured one from the Crystallography Open Database"}, "values": {"has_imaginary_modes": false, "highest_frequency_cm-1": 1804, "optical_frequencies_at_gamma_cm-1": [90, 98, 100, 101, 117, 120, 133, 136, 137, 140, 144, 152, 153, 156, 158, 164, 166, 174, 176, 177, 191, 197, 202, 202, 219, 229, 231, 233, 237, 248, 250, 250, 250, 255, 262, 269, 270, 272, 276, 286, 289, 306, 308, 322, 326, 415, 431, 441, 447, 460, 495, 521, 542, 579, 594, 602, 615, 618, 629, 630, 641, 659, 664, 665, 675, 687, 690, 706, 710, 711, 714, 731, 746, 748, 749, 765, 767, 770, 794, 796, 808, 809, 820, 831, 833, 845, 874, 878, 889, 898, 902, 905, 918, 919, 928, 948, 950, 972, 974, 977, 978, 988, 993, 998, 1000, 1004, 1020, 1022, 1026, 1028, 1036, 1039, 1047, 1048, 1057, 1057, 1076, 1079, 1087, 1099, 1116, 1153, 1170, 1179, 1181, 1262, 1264, 1312, 1317, 1382, 1389, 1396, 1414, 1423, 1427, 1432, 1435, 1488, 1489, 1490, 1492, 1499, 1500, 1505, 1506, 1537, 1548, 1564, 1569, 1575, 1603, 1605, 1609, 1616, 1617, 1618, 1634, 1685, 1691, 1710, 1712, 1772, 1777, 1799, 1804], "frequencies_at_zone_boundary_cm-1": {"q = (0, 0, 1/2)": [56, 56, 83, 83, 99, 99, 115, 115, 129, 129, 139, 139, 146, 146, 153, 153, 159, 159, 162, 162, 165, 165, 172, 172, 187, 187, 201, 201, 222, 222, 238, 238, 246, 246, 256, 256, 267, 267, 273, 273, 280, 280, 297, 297, 313, 313, 323, 323, 414, 414, 468, 468, 480, 480, 518, 518, 582, 582, 598, 598, 619, 619, 653, 653, 656, 656, 677, 677, 686, 686, 711, 711, 718, 718, 744, 744, 752, 752, 768, 768, 775, 775, 802, 802, 817, 817, 827, 827, 876, 876, 894, 894, 903, 903, 922, 922, 935, 935, 965, 965, 977, 977, 984, 984, 989, 989, 993, 993, 1016, 1016, 1030, 1030, 1031, 1031, 1042, 1042, 1063, 1063, 1076, 1076, 1091, 1091, 1104, 1104, 1163, 1163, 1191, 1191, 1262, 1262, 1318, 1318, 1387, 1387, 1396, 1396, 1426, 1426, 1442, 1442, 1487, 1487, 1492, 1492, 1502, 1502, 1507, 1507, 1543, 1543, 1571, 1571, 1601, 1601, 1608, 1608, 1616, 1616, 1642, 1642, 1688, 1688, 1713, 1713, 1775, 1775, 1801, 1801], "q = (1/2, 0, 1/2)": [62, 62, 94, 94, 103, 103, 129, 129, 130, 130, 135, 135, 139, 139, 145, 145, 152, 152, 161, 161, 172, 172, 181, 181, 190, 190, 195, 195, 225, 225, 240, 240, 243, 243, 259, 259, 261, 261, 274, 274, 276, 276, 287, 287, 317, 317, 324, 324, 427, 427, 454, 454, 485, 485, 521, 521, 585, 585, 589, 589, 630, 630, 637, 637, 659, 659, 663, 663, 692, 692, 721, 721, 735, 735, 738, 738, 749, 749, 769, 769, 805, 805, 815, 815, 825, 825, 847, 847, 868, 868, 891, 891, 901, 901, 911, 911, 929, 929, 953, 953, 963, 963, 975, 975, 984, 984, 1005, 1005, 1017, 1017, 1034, 1034, 1041, 1041, 1045, 1045, 1059, 1059, 1084, 1084, 1085, 1085, 1132, 1132, 1154, 1154, 1181, 1181, 1263, 1263, 1315, 1315, 1396, 1396, 1403, 1403, 1418, 1418, 1438, 1438, 1490, 1490, 1493, 1493, 1502, 1502, 1510, 1510, 1540, 1540, 1571, 1571, 1590, 1590, 1594, 1594, 1620, 1620, 1644, 1644, 1690, 1690, 1720, 1720, 1782, 1782, 1802, 1802], "q = (1/2, 0, 0)": [63, 73, 79, 87, 93, 108, 109, 115, 123, 131, 133, 135, 135, 145, 148, 151, 160, 168, 170, 172, 173, 178, 180, 183, 191, 198, 200, 206, 214, 227, 230, 236, 248, 249, 250, 251, 256, 262, 264, 267, 280, 281, 288, 294, 306, 320, 324, 325, 402, 449, 459, 469, 488, 505, 508, 520, 553, 566, 589, 591, 615, 638, 640, 642, 661, 664, 665, 671, 696, 703, 704, 719, 722, 735, 738, 741, 752, 758, 770, 777, 786, 797, 809, 814, 817, 823, 825, 831, 884, 887, 889, 891, 906, 908, 922, 923, 926, 931, 946, 959, 959, 963, 979, 979, 989, 990, 992, 1003, 1004, 1019, 1022, 1024, 1034, 1040, 1044, 1056, 1059, 1065, 1075, 1084, 1087, 1104, 1107, 1124, 1154, 1156, 1189, 1189, 1256, 1266, 1317, 1320, 1387, 1394, 1394, 1395, 1422, 1424, 1435, 1448, 1490, 1493, 1496, 1497, 1501, 1502, 1504, 1505, 1538, 1539, 1574, 1576, 1580, 1594, 1594, 1602, 1615, 1626, 1629, 1652, 1691, 1692, 1712, 1727, 1781, 1781, 1801, 1801], "q = (0, 1/2, 0)": [66, 66, 82, 82, 131, 131, 133, 133, 138, 138, 140, 140, 146, 146, 155, 155, 158, 158, 166, 166, 170, 170, 177, 177, 182, 182, 221, 221, 223, 223, 235, 235, 239, 239, 242, 242, 259, 259, 265, 265, 276, 276, 290, 290, 316, 316, 327, 327, 436, 436, 446, 446, 489, 489, 512, 512, 584, 584, 608, 608, 628, 628, 630, 630, 667, 667, 678, 678, 701, 701, 710, 710, 722, 722, 735, 735, 754, 754, 763, 763, 798, 798, 810, 810, 847, 847, 858, 858, 865, 865, 884, 884, 905, 905, 923, 923, 935, 935, 948, 948, 953, 953, 976, 976, 991, 991, 1004, 1004, 1008, 1008, 1029, 1029, 1036, 1036, 1049, 1049, 1058, 1058, 1072, 1072, 1074, 1074, 1105, 1105, 1157, 1157, 1169, 1169, 1322, 1322, 1340, 1340, 1384, 1384, 1392, 1392, 1412, 1412, 1441, 1441, 1485, 1485, 1492, 1492, 1522, 1522, 1544, 1544, 1564, 1564, 1575, 1575, 1581, 1581, 1591, 1591, 1615, 1615, 1620, 1620, 1692, 1692, 1698, 1698, 1789, 1789, 1793, 1793], "q = (0, 1/2, 1/2)": [94, 94, 108, 108, 119, 119, 126, 126, 134, 134, 144, 144, 153, 153, 156, 156, 165, 165, 165, 165, 173, 173, 174, 174, 179, 179, 184, 184, 221, 221, 233, 233, 236, 236, 245, 245, 264, 264, 265, 265, 283, 283, 293, 293, 318, 318, 327, 327, 438, 438, 454, 454, 481, 481, 515, 515, 574, 574, 600, 600, 631, 631, 634, 634, 667, 667, 679, 679, 699, 699, 714, 714, 728, 728, 732, 732, 754, 754, 758, 758, 805, 805, 806, 806, 847, 847, 855, 855, 869, 869, 876, 876, 913, 913, 927, 927, 934, 934, 949, 949, 959, 959, 976, 976, 987, 987, 1000, 1000, 1022, 1022, 1023, 1023, 1041, 1041, 1044, 1044, 1060, 1060, 1063, 1063, 1090, 1090, 1093, 1093, 1161, 1161, 1167, 1167, 1323, 1323, 1338, 1338, 1385, 1385, 1386, 1386, 1424, 1424, 1427, 1427, 1491, 1491, 1492, 1492, 1522, 1522, 1537, 1537, 1572, 1572, 1574, 1574, 1578, 1578, 1591, 1591, 1618, 1618, 1620, 1620, 1694, 1694, 1698, 1698, 1790, 1790, 1791, 1791], "q = (1/2, 1/2, 0)": [106, 106, 112, 112, 123, 123, 124, 124, 132, 132, 135, 135, 146, 146, 149, 149, 164, 164, 166, 166, 169, 169, 181, 181, 189, 189, 201, 201, 222, 222, 236, 236, 241, 241, 245, 245, 250, 250, 259, 259, 281, 281, 293, 293, 317, 317, 327, 327, 432, 432, 466, 466, 501, 501, 520, 520, 542, 542, 591, 591, 618, 618, 647, 647, 655, 655, 683, 683, 702, 702, 708, 708, 738, 738, 743, 743, 748, 748, 764, 764, 809, 809, 817, 817, 844, 844, 859, 859, 874, 874, 891, 891, 912, 912, 915, 915, 930, 930, 948, 948, 960, 960, 973, 973, 984, 984, 992, 992, 1017, 1017, 1026, 1026, 1044, 1044, 1049, 1049, 1056, 1056, 1075, 1075, 1088, 1088, 1102, 1102, 1157, 1157, 1167, 1167, 1324, 1324, 1338, 1338, 1384, 1384, 1390, 1390, 1420, 1420, 1438, 1438, 1485, 1485, 1498, 1498, 1515, 1515, 1531, 1531, 1564, 1564, 1575, 1575, 1576, 1576, 1589, 1589, 1609, 1609, 1628, 1628, 1696, 1696, 1703, 1703, 1792, 1792, 1793, 1793], "q = (1/2, 1/2, 1/2)": [111, 111, 113, 113, 114, 114, 134, 134, 140, 140, 142, 142, 146, 146, 148, 148, 152, 152, 164, 164, 172, 172, 176, 176, 186, 186, 186, 186, 227, 227, 237, 237, 241, 241, 242, 242, 260, 260, 263, 263, 278, 278, 289, 289, 322, 322, 326, 326, 441, 441, 447, 447, 502, 502, 514, 514, 569, 569, 579, 579, 630, 630, 641, 641, 657, 657, 677, 677, 700, 700, 705, 705, 733, 733, 747, 747, 754, 754, 761, 761, 810, 810, 816, 816, 853, 853, 855, 855, 877, 877, 889, 889, 913, 913, 914, 914, 928, 928, 938, 938, 956, 956, 978, 978, 989, 989, 990, 990, 1024, 1024, 1030, 1030, 1043, 1043, 1044, 1044, 1056, 1056, 1069, 1069, 1095, 1095, 1097, 1097, 1162, 1162, 1163, 1163, 1323, 1323, 1340, 1340, 1384, 1384, 1398, 1398, 1421, 1421, 1431, 1431, 1489, 1489, 1494, 1494, 1518, 1518, 1527, 1527, 1566, 1566, 1567, 1567, 1585, 1585, 1587, 1587, 1612, 1612, 1625, 1625, 1699, 1699, 1699, 1699, 1792, 1792, 1794, 1794]}, "dispersion_cm-1": {"(ζ, 0, 0)": {"ζ = 0": [0, 0, 0, 90, 97, 100, 102, 117, 120, 133, 136, 138, 140, 144, 152, 153, 156, "…", 1727, 1777, 1779, 1799, 1804], "ζ = 1/4*": [35, 53, 84, 93, 93, 97, 117, 118, 125, 126, 128, 133, 138, 139, 145, "…", 1727, 1778, 1780, 1800, 1803], "ζ = 1/2": [63, 73, 79, 87, 93, 108, 109, 115, 123, 131, 133, 135, 135, 145, 148, "…", 1727, 1781, 1781, 1801, 1801]}, "(0, ζ, 0)": {"ζ = 0": [0, 0, 0, 90, 97, 100, 101, 117, 120, 133, 136, 137, 141, 144, 152, 153, 156, "…", 1712, 1772, 1777, 1799, 1804], "ζ = 1/4*": [34, 44, 80, 90, 108, 112, 116, 117, 131, 135, 136, 140, 142, 144, 149, "…", 1708, 1778, 1783, 1797, 1801], "ζ = 1/2": [66, 66, 82, 82, 131, 131, 133, 133, 138, 138, 140, 140, 146, 146, 155, 155, 158, 158, 166, 166, 170, 170, 177, 177, 182, 182, 221, 221, 223, 223, "…", 1620, 1620, 1692, 1692, 1698, 1698, 1789, 1789, 1793, 1793]}, "(0, 0, ζ)": {"ζ = 0": [0, 0, 0, 90, 97, 100, 102, 117, 120, 133, 136, 138, 140, 144, 152, 153, 156, "…", 1716, 1773, 1777, 1799, 1804], "ζ = 1/4*": [28, 43, 67, 82, 97, 99, 103, 119, 128, 129, 130, 141, 142, 143, 154, "…", 1715, 1773, 1777, 1800, 1803], "ζ = 1/2": [56, 56, 83, 83, 99, 99, 115, 115, 129, 129, 139, 139, 146, 146, 153, 153, 159, 159, 162, 162, 165, 165, 172, 172, 187, 187, 201, 201, 222, 222, "…", 1642, 1642, 1688, 1688, 1713, 1713, 1775, 1775, 1801, 1801]}}, "density_of_states": {"bin_width_cm-1": 100, "percent_of_modes": [2, 14, 10, 2, 4, 3, 6, 7, 7, 9, 9, 3, 1, 4, 5, 7, 4, 3, 0]}, "mean_frequency_cm-1": 822, "mean_frequency_by_element_cm-1": {"Ca": 173, "Al": 302, "H": 1056}, "debye_temperature_of_the_mean_frequency_K": 1577, "widest_gap_cm-1": 74, "branch_groups": [{"branches": 48, "range_cm-1": [0, 328], "kinetic_energy_percent": {"Ca": 49, "Al": 44}}, {"branches": 76, "range_cm-1": [402, 1136], "kinetic_energy_percent": {"H": 97}}, {"branches": 4, "range_cm-1": [1151, 1199], "kinetic_energy_percent": {"H": 99}}, {"branches": 4, "range_cm-1": [1256, 1344], "kinetic_energy_percent": {"H": 99}}, {"branches": 8, "range_cm-1": [1382, 1449], "kinetic_energy_percent": {"H": 99}}, {"branches": 20, "range_cm-1": [1483, 1661], "kinetic_energy_percent": {"H": 98}}, {"branches": 4, "range_cm-1": [1685, 1727], "kinetic_energy_percent": {"H": 99}}, {"branches": 4, "range_cm-1": [1772, 1804], "kinetic_energy_percent": {"H": 99}}], "zero_point_energy_meV_per_atom": 152.9, "vibrational_free_energy_meV_per_atom": {"50 K": 153, "100 K": 152, "200 K": 148, "298 K": 140, "600 K": 93, "1000 K": -11}, "vibrational_entropy_J_per_K_mol_atoms": {"50 K": 0.5, "100 K": 2.3, "200 K": 6.2, "298 K": 9.8, "600 K": 19.7, "1000 K": 29.8}, "isochoric_heat_capacity_J_per_K_mol_atoms": {"50 K": 1.4, "100 K": 4.0, "200 K": 7.5, "298 K": 10.6, "600 K": 17.6, "1000 K": 21.6}, "isochoric_specific_heat_at_298_K_J_per_g_K": 1.03, "mean_on_site_force_constant_N_per_m": {"Ca": 89, "Al": 245, "H": 76}, "rms_displacement_along_one_axis_at_298_K_Å": {"Ca": 0.101, "Al": 0.092, "H": 0.159}, "rms_displacement_along_one_axis_at_0_K_Å": {"Ca": 0.054, "Al": 0.054, "H": 0.14}, "rms_displacement_by_axis_at_298_K_Å": {"Ca": {"a": 0.101, "b": 0.108, "c": 0.092}, "Al": {"a": 0.086, "b": 0.102, "c": 0.082}, "H": {"a": 0.158, "b": 0.168, "c": 0.152}}}, "ground_state": {"method": "r²SCAN", "program": "dft", "energy_above_hull_meV_per_atom": 0, "magnetic_order": "none"}, "notes_on_the_results": {"notes": ["The optical frequencies at Γ are without the shift of the longitudinal modes, which takes none above the highest.", "The zone's boundary is listed only where a wave doubles the cell. The softest mode there has 62% of its kinetic energy on Ca and 32% on Al, and moves the atoms mostly along b."]}, "run_times": {"this_property": ["r²SCAN single point, 382 runs: from 9 s (56 atoms, 32 k-points) to 50 s (112 atoms, 16 k-points) on 16 vCPUs (AMD EPYC), summing to 2.2 h.", "r²SCAN DFPT permittivity and Born charges with their ground state (56 atoms, 24 k-points, further k-points of its own for the field's response): 24 s on 16 vCPUs (AMD EPYC).", "A run: 23 s on 4 vCPUs (AMD EPYC).", "phonopy, phonon density of states from given force constants (56 atoms): 8 s on 4 vCPUs (AMD EPYC).", "phonopy, phonon dispersion from given force constants (56 atoms): 3 s on 4 vCPUs (AMD EPYC).", "Together these used 36 vCPU-hours."]}}